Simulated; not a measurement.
{"formula": "CaCuZnSi2", "space_group": "I-4m2", "property": "orbital make-up of the electronic states", "method": {"name": "r²SCAN, with Löwdin's projections of the states", "program": "our DFT code", "known_error": "In our tests on 61 crystals, our DFT code and VASP agreed within 0.05 eV on a centre and 1 point on a share nine times in ten, but another choice of orbitals often changes a share by 10 to 60% of itself, and typically moves a centre by 0.1 eV, or by 0.3 for an early metal's d and 0.7 for a metal's p."}, "notes": ["Our DFT code projects the states on free atoms' orbitals, made orthogonal by Löwdin's method, and our own script averages over energy, so counts and shares are approximate.", "A shell's centre is the mean energy of the middle 80% of its filled states, over all its element's atoms, and its marks are the means around their 10% and 90% points. Its count includes its share of the bonds, so a formally empty shell has one too.", "In our tests against measurement (in arXiv:1505.05245 and arXiv:2007.11150), r²SCAN put the d states of Zn and Cd 1.6 to 3.2 eV too high.", "Energies are from the Fermi level, and states are counted down to −12 eV, or −17 for Zn 3d and Si 3p. A shell may have gaps between its marks, so its centre is a mean and needn't be a level. Weight in a distant band can pull a mark far out, and the centre too.", "Densities of states are of both spins, and are converged to about 5%, except beside narrow peaks and in dips. Those at the Fermi level are averaged over about 0.1 eV, so beside a steep edge they take in its tail.", "The rest of the states lies in shells that aren't named, such as most elements' outer s, or in no orbital, as between the atoms. Most metals' empty p shells aren't projected on, so their neighbours' counts and shares take in part of that weight.", "The empty d shell of Ca is projected on for the shares, and not for the counts.", "The d shell of Ca is wide enough to take in part of the neighbours' states, so its weight at the Fermi level can be too high."], "values": {"filled_shells": {"Cu 3d": {"electrons_per_atom": 9.7, "centre_eV": -3.62, "lower_mark_eV": -4.4, "upper_mark_eV": -2.4}, "Zn 3d": {"electrons_per_atom": 9.9, "centre_eV": -7.97, "lower_mark_eV": -8.4, "upper_mark_eV": -7.5}, "Si 3p": {"electrons_per_atom": 3.7, "centre_eV": -3.35, "lower_mark_eV": -7.1, "upper_mark_eV": -0.9}}, "states_at_the_fermi_level_per_eV_per_atom": 0.2, "mean_states_per_eV_per_atom_in_ranges_from_the_fermi_level": {"−1.5 to 0 eV": 0.31, "−0.3 to 0 eV": 0.21, "0 to 0.3 eV": 0.2, "0 to 1.5 eV": 0.21}, "shares_at_the_fermi_level_percent": {"Si 3p": 54, "Ca 3d": 20, "Cu 3d": 9, "Zn 3d": 1, "the rest": 16}, "states_at_the_fermi_level_per_eV_per_atom_of_its_element": {"Ca 3d": 0.2, "Cu 3d": 0.089, "Zn 3d": 0.012, "Si 3p": 0.27}}, "structure": {"cell": {"a": 4.061, "c": 10.181}, "sites": [["Ca", "2a", 0, 0, 0], ["Cu", "2c", 0, 0.5, 0.25], ["Zn", "2d", 0, 0.5, 0.75], ["Si", "4e", 0, 0, 0.3847]], "relaxed_in": "r²SCAN", "starting_structure": "a calculated one from the Open Quantum Materials Database"}, "ground_state": {"method": "r²SCAN", "program": "our DFT code", "energy_above_hull_meV_per_atom": 0, "magnetic_order": "none"}, "notes_on_the_results": {"notes": ["Within 1.5 eV of the Fermi level the density of states, per eV and atom and averaged over about 0.1 eV, is highest (0.49) at the lower end of that range. Within 1.5 eV of the Fermi level it is lowest (0.13) at +0.75 eV."]}, "run_times": {"this_property": ["Our DFT code, r²SCAN single point with density of states, 2 runs (5 atoms, 10×10×10 k-mesh, 17×17×17 k-mesh for the density of states): 39 to 53 s each on 4 vCPUs (AMD EPYC).", "Of these, the runs added for the analysis of the shells (methods run: r²SCAN) used 3.5 vCPU-minutes.", "Of these, the runs added for the analysis of the Fermi level (methods run: r²SCAN) used 2.6 vCPU-minutes.", "A calculation may also rest on runs that weren't added for it."]}}